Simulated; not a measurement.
{"formula": "Y5Sb4S", "space_group": "I4/m", "property": "optical response and colour of a metal", "method": {"name": "r²SCAN+rVV10", "program": "dft", "known_error": "In our tests on 21 metals, its reflectance near 633 nm missed the measured one by 4 percentage points in the median, but by 19 to 28 in copper, TiN and AuAl₂, and in an earlier test by 38 in VN."}, "notes": ["The spectrum is that of independent particles, without local fields or spin–orbit coupling. The free electrons' damping isn't calculated, but taken as 0.1 eV. The transitions between bands are smeared by 0.1 eV, and their lifetimes, which would smooth peaks and dips, are left out.", "A reflectance is a flat surface's at normal incidence, and the colour is that of its mirror reflection in daylight. They and ε are means over polarisations. The film is free-standing and has that mean ε, and the sunlight is AM1.5G. The sphere is far smaller than the wavelength, and a value for a range is a mean over photon energy.", "The lowest plasmon is taken as the first energy at which ε₁ rises through zero with an ε₂ under 2, or under 5 if that zero is sharp. The strongest peak of energy loss can lie far higher."], "values": {"unscreened_plasma_energy_of_free_electrons_eV": 3.21, "polarisation_of_plasmon_and_onset": "none, as they are those of the mean ε", "lowest_plasmon_eV": 0.89, "interband_onset_eV": null, "width_of_clear_window_above_plasmon_eV": 0.0, "reflectance_percent": {"450 nm": 37, "550 nm": 37, "633 nm": 36, "650 nm": 36}, "permittivity_at_633_nm": {"ε1": 9.7, "ε2": 9.7}, "interband_ε2": {"0.5 eV": 3.2, "0.75 eV": 1.4, "1 eV": 1.6, "1.25 eV": 5.8, "1.5 eV": 7.2, "2 eV": 9.8, "3 eV": 9.9, "5 eV": 9.8}, "colour_CIELAB": {"L*": 67, "a*": -1, "b*": 0, "C*": 1}, "sunlight_absorbed_by_an_opaque_piece_percent": 62, "daylight_through_a_10_nm_film_percent": 38, "width_of_hyperbolic_range_eV": 0.0, "absorption_of_a_small_sphere_in_water_um2_per_um3": {"400 to 700 nm": 12, "700 to 1350 nm": 4.9}, "mean_interband_ε2_from_800_to_2500_nm": 3.6}, "structure": {"cell": {"a": 9.569, "c": 6.084}, "sites": [["Y", "2a", 0, 0, 0], ["Y", "8h", 0.2115, 0.4015, 0], ["Sb", "8h", 0.0954, 0.6989, 0], ["S", "2b", 0, 0, 0.5]], "relaxed_in": "r²SCAN+rVV10", "starting_structure": "a calculated one from the Alexandria database"}, "ground_state": {"method": "r²SCAN+rVV10", "program": "dft", "energy_above_hull_meV_per_atom": 23, "magnetic_order": "none"}, "notes_on_the_results": {"notes": ["The free electrons' plasma energy is 3.21 eV (3.2 across c and 3.3 along c). With the transitions between bands, the lowest plasmon lies at 0.89 eV, where the mean ε₁ rises through zero and ε₂, with the free electrons' part, is 2.6. With such a loss a zero counts only if its width is under a fifth of its energy, and this one's width is 0.12 eV, which depends on the assumed damping. By axis, the lowest plasmons are: 0.90 eV across c and 0.87 eV along c.", "Up to 8 eV, the mean ε₂ of the transitions between bands has a local peak of 11 at 2.6 eV. It is already over 1 at 0.3 eV, the lowest energy that is looked at, so no onset is given. It is over 1 at the plasmon, so no clear window, in which it would stay under 1, opens there.", "Between 0.5 and 5 eV, a small sphere of it in water absorbs with its most prominent peak at 0.82 eV, where its cross-section for each volume is 27 μm² per μm³ and ε is −2.4 + 2.5i for the polarisation that absorbs most. By 5 eV that cross-section has risen further, to 45. The sphere's plasmon needs ε₁ near −3.5 and a small ε₂.", "From 5.08 eV to 5.24 eV, ε₁ is negative for one polarisation and positive for another. But to count as hyperbolic it has to be larger in size than ε₂ in both, and no such range is 0.05 eV wide. Within that stretch it comes nearest at 5.13 eV, where ε is 0.44 + 9.5i across c and −0.44 + 9.6i along c."]}, "run_times": {"this_property": ["r²SCAN+rVV10 single point with independent-particle optics (10 atoms, 256 k-points, 128-point k-mesh for the optics, 164 bands, k·p interpolation between the k-points): 36 s on 16 vCPUs (AMD EPYC)."]}}